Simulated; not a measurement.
{"formula": "Zr6AuIn", "space_group": "Pm-3", "property": "electron–phonon coupling and superconductivity", "method": {"name": "Harmonic phonons and their coupling to the electrons by linear response in PBEsol, with spin–orbit coupling, and then the isotropic Eliashberg equations, with an assumed μ* of 0.13, the conventional value (arXiv:cond-mat/9604124), which we take at the phonons' root mean square energy", "program": "dft", "known_error": "In our tests on 11 heavy superconductors it gave 0.4 to 3.4 times the measured transition temperatures, and typically 0.8 times."}, "notes": ["The mesh of phonons stands for a supercell 16 Å wide. The electrons' smearing of 0.4 eV, with which the phonons were calculated, can hide a weak charge-density wave. For the sums over the Fermi surface, the phonons and their coupling were interpolated onto a much denser mesh.", "Our own script gets the gap at 0 K, which is Δ and not 2Δ, from the isotropic transition by Mitrović's fit, the coherence length from that gap, and the penetration depth from λ and the plasma energy, as means over directions for a crystal without defects.", "It's in PBEsol since we don't run r²SCAN's linear response with spin–orbit coupling."], "caution": "Some of these results are doubtful; see the notes after them.", "structure": {"cell": {"a": 5.565}, "sites": [["Zr", "6f", 0.2454, 0, 0.5], ["Au", "1a", 0, 0, 0], ["In", "1b", 0.5, 0.5, 0.5]], "relaxed_in": "r²SCAN", "starting_structure": "a calculated one from the Alexandria database"}, "values": {"electron_phonon_coupling_lambda": 0.4, "lambda_by_the_element_that_moves": {"Zr": 0.31, "Au": 0.05, "In": 0.05}, "three_lowest_branches_share_of_lambda_percent": 13, "most_strongly_coupled_share_of_the_zone_that_gives_half_of_lambda_percent": 45, "superconducting_temperature_K": 0.31, "superconducting_temperature_at_other_mu_star_K": {"0.10": 0.73, "0.16": 0.1}, "superconducting_temperature_anisotropic_K": 0.32, "superconducting_temperature_by_mcmillans_formula_K": 0.35, "superconducting_temperature_by_allen_and_dynes_formula_K": 0.36, "superconducting_gap_meV": 0.047, "london_penetration_depth_nm": 71, "coherence_length_nm": 1000, "sommerfeld_coefficient_with_phonon_enhancement_mJ_per_K2_per_mol_of_formula_units": 22, "states_of_both_spins_at_fermi_level_per_eV_per_atom": 0.85, "plasma_energy_eV": 3.3, "root_mean_square_fermi_speed_1e6_m_per_s": 0.32, "coupling_weighted_logarithmic_mean_phonon_energy_meV": 15, "coupling_weighted_root_mean_square_phonon_energy_meV": 17, "lambda_times_mean_square_phonon_energy_meV2": 120, "phonon_energy_below_which_half_of_lambda_lies_meV": 16, "highest_phonon_energy_meV": 31}, "ground_state": {"method": "r²SCAN", "program": "dft", "energy_above_hull_meV_per_atom": 1, "magnetic_order": "none"}, "notes_on_the_results": {"notes": ["The values aren't for the structure given, but for the one to which it relaxes again in PBEsol without spin–orbit coupling, where its volume is 3.5% smaller.", "The anisotropic transition temperature is from equations that let the gap vary over the Fermi surface, and follow the density of states away from the Fermi level. At a quarter of that temperature, the middle 90% of the states at the Fermi level have gaps of 0.039 to 0.056 meV, a spread of 36% of their mean. With a transition under 1 K, that spread is unsure, and isn't among the values.", "With an eighth of the points on the mesh for the Fermi surface, λ comes out 1% lower, and the transition within 0.1 K. The full mesh's density of states is within 3% of the converged one. The phonons' own mesh wasn't refined. The phonons were calculated directly at none of the wavevectors that would double the primitive cell, so an instability there could be missed."]}, "run_times": {"this_property": ["PBEsol single point, 2 runs (8 atoms): 6 s (54 k-points) and 14 s (9×9×9 k-mesh) on 4 vCPUs (Intel Xeon).", "PBEsol relaxation (8 atoms, 250 k-points, 5 steps): 10 s on 4 vCPUs (Intel Xeon).", "PBEsol+SOC DFPT electron–phonon coupling with its ground state, Boltzmann resistivity and Eliashberg equations (8 atoms, 6×6×6 k-mesh, 3×3×3 q-mesh, 16×16×16 fine k- and q-mesh): 19 min on 60 vCPUs (AMD EPYC).", "Together these used 20 vCPU-hours."]}}